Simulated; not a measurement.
{"formula": "TiO", "space_group": "P1", "property": "band gap", "method": {"name": "HSE06, without phonons or spin–orbit coupling", "program": "dft", "known_error": "In our tests HSE06 left no gap in two magnets that are measured to have one of about 1 eV or more."}, "notes": ["The calculation keeps the crystal's symmetry, so it could miss a gap that needs orbitals or charges to order, or atoms to pair.", "The remaining notes are on the crystal's structure and ground state.", "r²SCAN+U can choose the wrong magnetic order, or give one to a crystal that really has none.", "A U can give moments to a compound with one d electron that really has none, as it does the metal SrVO₃, and VO₂, whose ions really pair."], "caution": "Some of these results are doubtful; see the notes after them.", "structure": {"cell": {"a": 4.998, "b": 5.416, "c": 5.777, "alpha": 74.74, "beta": 89.94, "gamma": 82.05}, "sites": [["Ti", "1a", 0, 0, 0], ["Ti", "1a", 0.0032, 0.9979, 0.5053], ["Ti", "1a", 0.1023, 0.466, 0.6346], ["Ti", "1a", 0.1008, 0.467, 0.1377], ["Ti", "1a", 0.5373, -0.0008, 0.7481], ["Ti", "1a", 0.5882, 0.4901, 0.3754], ["Ti", "1a", 0.5998, 0.4594, 0.894], ["O", "1a", 0.2036, 0.7292, 0.321], ["O", "1a", 0.2247, 0.7354, 0.8171], ["O", "1a", 0.3044, 0.2152, 0.9453], ["O", "1a", 0.3101, 0.2227, 0.4467], ["O", "1a", 0.7347, 0.7243, 0.5858], ["O", "1a", 0.7382, 0.7316, 0.0545], ["O", "1a", 0.8016, 0.2211, 0.2037]], "relaxed_in": "r²SCAN+U (U = 1.4 eV on Ti)", "starting_structure": "a calculated one from the Open Quantum Materials Database"}, "values": {"band_gap_eV": 0.0, "sizes_of_the_largest_moments_within_atomic_spheres_μB": {"Ti": 0.71}}, "ground_state": {"method": "r²SCAN+U", "program": "dft", "energy_above_hull_meV_per_atom": 96, "band_gap_eV": 0.0, "magnetic_order": "ferrimagnetic"}, "notes_on_the_results": {"notes": ["Those differ slightly, which adds to the error of any difference between the runs, and can by itself fail a check.", "The bands touch, cross or nearly do, so any gap is under 0.05 eV.", "The band edges aren't followed once the gap has closed, so how far the bands overlap or have crossed is unknown.", "It isn't counted as a half-metal in HSE06: the minority spin has a gap of 0.37 eV, but the Fermi level lies at or beyond its upper edge.", "The remaining notes are on the crystal's structure and ground state.", "Another structure of this formula, one from the Materials Project in space group P-62m, lies 83 meV per atom below the crystal.", "The lowest calculated mixture of competing phases rests on the fitted energy of Ti, with which that metal's compounds are usually off by 0.1 eV for each of its atoms, and seldom by over 0.3. Alloys and other metal-rich compounds of Ti are left out in r²SCAN+U, and one of them might lower the mixture.", "The crystal comes out as a metal with its U, which suits insulators: a U favours moments, and an order of charges or orbitals that would open a gap can be missed."]}, "run_times": {"this_property": ["HSE06 single point with band energies, 2 runs (14 atoms, 120 k-points, bands at 10 k-points, spin-polarised): 2.8 to 3.1 min each on 16 vCPUs (AMD EPYC).", "PBEsol+U single point, 5 runs (14 atoms, 18 k-points, spin-polarised): 9 to 16 s each on 4 vCPUs (AMD EPYC), summing to 60 s.", "PBEsol+U search for the lowest filling of the orbitals (14 atoms, 18 k-points, spin-polarised, light settings): 36 s on 4 vCPUs (AMD EPYC).", "PBEsol+U single point (14 atoms, 18 k-points, spin-polarised): 25 s on 4 vCPUs (AMD EPYC).", "Together these used 1.7 vCPU-hours."]}}